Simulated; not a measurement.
{"material": "amorphous SiO₂/largely crystalline HfO₂ with an oxide layer of 75% Al and 25% V", "family": "dipole layers between amorphous silica and largely crystalline hafnia", "design": {"dopant": "V", "codopant": "Al", "share": 75}, "added_cations_1e14_per_cm2": {"Al": 5.44, "V": 1.81}, "method": "Learned potentials made this structure. NEP89 quenched the two films, and PET-MAD relaxed them, and then, with every mass set to 25 u, melted the middle of the stack at 5000 K, held it at 3200 K for 4.5 ps, cooled it to 1400 K in 9 ps and then to 100 K, and relaxed it. r²SCAN at 500 eV (PAW, Γ point, dipole correction) then relaxed it for up to 12 steps, towards 0.12 eV/Å. Atoms tagged 0 stayed where the potentials put them, and those tagged 2 moved as one body. The undoped stacks' and crystalline oxides' values were calculated beforehand in the DFT code, with the same PAW files. A threshold shift is the vacuum step of a blank, which is the same stack with a layer of HfO₂, less this stack's.", "check_against_measurements": "This method missed its check: for six elements, differences between mean shifts were 0.32 V off, where 0.25 was allowed and predicting no change gives 0.44. That supports a large change's direction, and not its size. The other quantities are unchecked. Measured with Al alone, in other stacks: +40 mV for each 10¹⁴/cm² (Suarez-Segovia et al., IEEE Electron Device Letters), and +0.12 V for 0.56 nm of its oxide (Zheng et al., IEEE Transactions on Electron Devices, 2022). No measured shift was compared for V.", "limits": "There is no silicon channel, gate metal or fixed charge, and the layer was put at the interface by hand. The potentials have no explicit long-range electrostatics. PET-MAD's energies favour large dipoles more than r²SCAN's do, so it probably exaggerates differences between layers. The slab's free faces can set its gap. The melt's height is fixed by an assumed volume for each oxide, which the added thickness mostly repeats.", "note": "This is one small glass. Its step scatters from glass to glass by 0.6 to 1.2 V, depending on the layer, so only the mean of many is a prediction. A state's shares are as the DFT code divides it among the atoms, and another division would give other shares.", "zero_of_the_shifts": "The blank only adds HfO₂ to HfO₂, which should shift nothing, yet its vacuum step lies 0.26 ± 0.05 V from that of the stack with no layer, for an unknown cause. So the zero of these shifts is unsure by about that much, and those from the blank were mostly more negative than the measured ones.", "threshold_shift_of_all_cells_V": {"mean": 0.284, "standard_error": 0.077, "cells": 127, "mean_from_the_stack_with_no_layer": 0.555}, "r2SCAN": {"vacuum_step_hafnia_less_silica_eV": -1.826, "slab_gap_eV": 1.966, "highest_filled_state_shares": {"O": 0.94, "Si": 0.0, "Hf": 0.01, "V": 0.0, "Al": 0.04}, "lowest_empty_state_shares": {"O": 0.22, "Si": 0.0, "Hf": 0.02, "V": 0.76, "Al": 0.01}, "threshold_shift_V": 0.301, "largest_force_left_eV_per_angstrom": 0.51, "dopants": {"Al": {"effective_coordination_number": 4.02, "oxygen_bond_angstrom": 1.775, "share_of_its_oxygens_on_Si": 0.32, "share_of_its_oxygens_on_Hf": 0.58}, "V": {"effective_coordination_number": 3.97, "oxygen_bond_angstrom": 1.759, "share_of_its_oxygens_on_Si": 0.0, "share_of_its_oxygens_on_Hf": 0.75}}, "Si_O_Si_bridges": 44, "oxygens_on_one_Si": 7, "O_O_bonds": 0}, "structure_from_the_learned_potentials": {"cell_angstrom": [10.5, 10.5, 29.0], "elements": "O Si Si O O O Si O O O O Si O Si Si O Si Si O O O Si Si O O O O O O O O O Si O O O Si Si O O O Si O O O O Si O Si O Si O O O O Si O O Si Si O O Si Si O O Si O Si O O O Hf O O Hf O O Hf O O O Hf Hf Hf O O Hf O O Hf O O Hf O O O Hf O O O O O O Hf Hf O O O O O O O O O O O Hf Hf O O O O O O Hf Hf O O Hf O O Hf Hf Hf O O O O Hf O Hf Hf Hf O O O O V Al O Al O O O O Al Al O Al O V O O Al O", "tags": "1101111001111010111110111011011110010100000000110000011001111100100100001221221122211221221112221111111221112112122212211121221222112222211112211111111111111111111111", "positions_angstrom": [[1.616, 2.583, 9.614], [1.674, 7.946, 9.408], [0.545, 3.571, 8.905], [0.709, 2.883, 12.034], [10.493, 4.628, 10.007], [8.466, 2.943, 12.086], [4.824, 2.176, 11.659], [4.433, 6.752, 5.318], [5.133, 9.379, 5.814], [9.32, 9.629, 10.819], [4.86, 5.494, 9.548], [10.043, 6.096, 10.574], [7.05, 9.109, 15.874], [8.955, 9.348, 6.955], [5.099, 9.77, 12.275], [5.259, 4.156, 5.374], [9.864, 9.593, 12.339], [0.256, 0.888, 14.601], [0.894, 9.102, 12.452], [5.09, 1.714, 10.113], [7.446, 5.305, 12.369], [8.358, 6.497, 8.208], [2.257, 9.645, 11.751], [5.864, 3.261, 12.188], [3.371, 2.907, 11.674], [4.256, 7.725, 7.756], [8.667, 6.452, 9.783], [10.024, 6.098, 12.162], [6.817, 6.023, 8.132], [5.02, 0.873, 12.593], [10.034, 0.779, 12.921], [6.122, 9.011, 13.218], [5.804, 0.364, 9.561], [9.848, 2.943, 7.931], [9.446, 10.3, 8.169], [3.581, 9.23, 12.553], [4.066, 5.213, 5.752], [1.976, 2.295, 11.174], [5.896, 3.523, 7.785], [5.955, 1.586, 5.859], [10.474, 4.151, 5.642], [6.244, 3.152, 6.239], [1.408, 8.662, 7.992], [2.59, 8.597, 5.751], [10.284, 9.016, 6.029], [8.441, 7.936, 7.529], [7.205, 3.94, 11.632], [9.734, 1.522, 10.329], [6.064, 0.06, 6.473], [7.864, 3.404, 6.052], [1.165, 8.214, 6.459], [2.559, 4.74, 5.305], [1.379, 4.453, 7.808], [7.412, 0.545, 9.624], [2.068, 0.724, 11.495], [1.242, 4.994, 6.256], [0.971, 6.608, 6.288], [2.532, 6.585, 9.336], [9.802, 2.127, 11.837], [8.978, 0.229, 9.666], [5.423, 9.685, 10.637], [7.065, 4.071, 10.013], [9.262, 3.897, 6.716], [3.867, 6.323, 8.545], [2.42, 9.046, 10.272], [5.434, 0.229, 7.972], [4.122, 8.143, 6.158], [0.375, 7.401, 10.124], [6.134, 4.733, 8.846], [9.126, 5.378, 7.358], [7.634, 10.082, 6.316], [3.843, 5.244, 7.351], [9.16, 2.161, 19.455], [5.469, 7.72, 21.879], [5.468, 10.443, 21.685], [10.362, 3.925, 16.145], [8.969, 7.72, 21.877], [7.221, 5.234, 23.64], [6.867, 8.113, 17.805], [3.436, 4.011, 19.612], [8.971, 10.443, 21.686], [0.218, 2.793, 23.69], [8.969, 3.941, 23.267], [8.946, 5.538, 19.303], [6.909, 3.02, 17.457], [3.718, 5.234, 23.64], [8.967, 2.469, 21.877], [1.609, 4.992, 19.606], [3.718, 8.042, 23.692], [7.218, 2.792, 23.695], [9.179, 9.188, 19.733], [2.368, 1.254, 17.653], [1.589, 3.96, 17.574], [8.97, 9.19, 23.269], [0.22, 8.042, 23.692], [0.22, 10.485, 23.642], [9.66, 0.118, 15.462], [3.682, 2.693, 18.177], [1.301, 5.344, 15.431], [4.322, 0.404, 15.656], [5.286, 7.175, 18.582], [0.358, 1.294, 20.069], [7.301, 1.309, 20.079], [0.218, 5.235, 23.64], [1.97, 3.94, 23.267], [3.38, 7.811, 18.364], [7.158, 6.179, 20.056], [6.761, 4.157, 15.818], [7.219, 10.483, 23.642], [2.424, 9.27, 17.39], [5.491, 9.655, 17.743], [8.971, 5.194, 21.683], [3.698, 1.314, 19.968], [1.97, 10.443, 21.685], [5.47, 5.194, 21.684], [5.47, 2.469, 21.88], [6.572, 6.454, 16.581], [5.47, 3.941, 23.267], [7.218, 6.605, 22.166], [0.624, 9.11, 19.619], [8.764, 7.63, 18.49], [0.157, 6.382, 20.09], [1.97, 2.468, 21.877], [3.705, 9.298, 19.697], [3.719, 2.793, 23.693], [3.719, 1.354, 22.168], [5.261, 5.445, 19.63], [7.22, 8.042, 23.694], [1.968, 5.194, 21.684], [1.969, 9.19, 23.268], [10.341, 3.921, 19.54], [3.501, 6.461, 20.067], [0.218, 6.604, 22.166], [5.47, 9.19, 23.269], [0.218, 1.354, 22.167], [1.969, 7.72, 21.876], [3.719, 10.484, 23.643], [3.731, 4.013, 16.278], [1.906, 6.334, 18.055], [2.04, 10.486, 19.39], [7.05, 9.156, 19.651], [7.218, 1.354, 22.168], [3.718, 6.605, 22.166], [5.551, 0.11, 19.558], [5.41, 4.313, 18.016], [9.046, 0.174, 18.381], [5.046, 5.584, 14.408], [7.799, 3.741, 19.138], [2.456, 5.285, 16.61], [2.727, 0.103, 16.224], [8.026, 6.852, 14.508], [8.803, 5.774, 13.314], [1.687, 0.252, 14.81], [0.254, 2.459, 14.916], [9.158, 2.47, 17.293], [3.832, 6.511, 16.566], [8.782, 0.76, 16.748], [7.964, 5.594, 15.795], [9.192, 4.716, 14.72], [7.45, 8.502, 14.225], [9.055, 5.226, 17.215], [5.197, 5.313, 15.939], [5.45, 1.771, 18.173], [7.128, 1.215, 16.376], [5.864, 10.469, 16.198], [8.872, 8.967, 13.35]]}, "structure_after_r2SCAN": {"cell_angstrom": [10.5, 10.5, 29.0], "elements": "O Si Si O O O Si O O O O Si O Si Si O Si Si O O O Si Si O O O O O O O O O Si O O O Si Si O O O Si O O O O Si O Si O Si O O O O Si O O Si Si O O Si Si O O Si O Si O O O Hf O O Hf O O Hf O O O Hf Hf Hf O O Hf O O Hf O O Hf O O O Hf O O O O O O Hf Hf O O O O O O O O O O O Hf Hf O O O O O O Hf Hf O O Hf O O Hf Hf Hf O O O O Hf O Hf Hf Hf O O O O V Al O Al O O O O Al Al O Al O V O O Al O", "tags": "1101111001111010111110111011011110010100000000110000011001111100100100001221221122211221221112221111111221112112122212211121221222112222211112211111111111111111111111", "positions_angstrom": [[1.564, 2.557, 9.63], [1.644, 7.951, 9.42], [0.545, 3.571, 8.905], [0.579, 2.89, 12.046], [10.492, 4.626, 10.024], [8.367, 3.085, 12.067], [4.706, 2.281, 11.615], [4.433, 6.752, 5.318], [5.133, 9.379, 5.814], [9.233, 9.646, 10.746], [4.858, 5.489, 9.547], [10.006, 6.08, 10.611], [6.568, 9.358, 15.872], [8.955, 9.348, 6.955], [4.942, 9.889, 12.241], [5.259, 4.156, 5.374], [9.719, 9.62, 12.274], [-0.521, 1.001, 14.532], [0.751, 9.169, 12.421], [5.016, 1.798, 10.083], [7.215, 5.461, 12.276], [8.358, 6.497, 8.208], [2.127, 9.692, 11.747], [5.76, 3.338, 12.162], [3.253, 3.004, 11.654], [4.256, 7.725, 7.756], [8.668, 6.46, 9.778], [9.843, 6.071, 12.201], [6.817, 6.023, 8.132], [4.82, 0.984, 12.564], [9.69, 0.842, 12.799], [5.975, 9.236, 13.247], [5.744, 0.442, 9.551], [9.848, 2.943, 7.931], [9.446, 10.3, 8.169], [3.459, 9.275, 12.537], [4.066, 5.213, 5.752], [1.869, 2.333, 11.21], [5.896, 3.523, 7.785], [5.955, 1.586, 5.859], [10.474, 4.151, 5.642], [6.244, 3.152, 6.239], [1.408, 8.662, 7.992], [2.59, 8.597, 5.751], [10.284, 9.016, 6.029], [8.441, 7.936, 7.529], [7.091, 4.043, 11.61], [9.633, 1.587, 10.271], [6.064, 0.06, 6.473], [7.864, 3.404, 6.052], [1.165, 8.214, 6.459], [2.559, 4.74, 5.305], [1.379, 4.453, 7.808], [7.352, 0.61, 9.613], [1.975, 0.778, 11.559], [1.242, 4.994, 6.256], [0.971, 6.608, 6.288], [2.55, 6.621, 9.357], [9.648, 2.216, 11.757], [8.91, 0.271, 9.621], [5.324, 9.784, 10.631], [7.059, 4.066, 9.993], [9.262, 3.897, 6.716], [3.867, 6.323, 8.545], [2.311, 9.124, 10.263], [5.434, 0.229, 7.972], [4.122, 8.143, 6.158], [0.391, 7.364, 10.2], [6.134, 4.733, 8.846], [9.126, 5.378, 7.358], [7.634, 10.082, 6.316], [3.843, 5.244, 7.351], [8.218, 2.288, 19.126], [4.553, 7.861, 21.643], [4.552, 10.584, 21.45], [9.579, 3.991, 16.146], [8.053, 7.861, 21.642], [6.305, 5.375, 23.404], [6.069, 8.162, 17.631], [2.562, 4.09, 19.633], [8.055, 10.584, 21.45], [-0.698, 2.934, 23.454], [8.053, 4.082, 23.031], [8.073, 5.684, 19.092], [5.871, 3.154, 17.145], [2.802, 5.375, 23.405], [8.051, 2.61, 21.642], [0.804, 5.157, 19.335], [2.802, 8.183, 23.457], [6.302, 2.933, 23.46], [8.249, 9.419, 19.554], [1.477, 1.305, 17.505], [1.113, 4.018, 17.305], [8.054, 9.331, 23.033], [-0.697, 8.183, 23.456], [-0.696, 10.626, 23.407], [8.651, 0.346, 15.133], [2.748, 2.711, 18.234], [0.433, 5.511, 15.291], [3.442, 0.309, 15.441], [4.476, 7.132, 18.295], [-0.622, 1.384, 19.815], [6.414, 1.415, 19.842], [-0.698, 5.376, 23.405], [1.053, 4.081, 23.031], [2.631, 7.898, 18.096], [6.258, 6.276, 19.824], [5.879, 4.403, 15.562], [6.303, 10.624, 23.407], [1.498, 9.336, 17.302], [4.589, 9.613, 17.486], [8.055, 5.335, 21.447], [2.749, 1.405, 19.789], [1.054, 10.584, 21.45], [4.553, 5.335, 21.448], [4.553, 2.61, 21.644], [5.812, 6.689, 16.238], [4.553, 4.082, 23.032], [6.302, 6.746, 21.931], [-0.326, 9.192, 19.502], [7.921, 7.759, 18.39], [-0.688, 6.452, 19.853], [1.053, 2.609, 21.642], [2.857, 9.396, 19.498], [2.803, 2.934, 23.457], [2.802, 1.495, 21.933], [4.376, 5.46, 19.385], [6.303, 8.183, 23.458], [1.052, 5.335, 21.448], [1.053, 9.331, 23.032], [9.496, 4.031, 19.048], [2.658, 6.58, 19.82], [-0.698, 6.745, 21.93], [4.554, 9.331, 23.033], [-0.699, 1.495, 21.932], [1.052, 7.861, 21.64], [2.803, 10.625, 23.408], [3.005, 4.479, 15.392], [1.219, 6.416, 17.778], [1.111, 10.495, 19.206], [6.129, 9.249, 19.469], [6.302, 1.495, 21.933], [2.802, 6.746, 21.93], [4.646, 0.144, 19.324], [4.235, 4.291, 17.722], [8.095, 0.296, 18.099], [4.525, 6.128, 13.905], [6.791, 3.882, 18.812], [1.778, 5.419, 16.23], [1.887, 0.126, 16.14], [7.686, 7.034, 14.476], [8.512, 5.944, 13.291], [0.776, 0.177, 14.828], [-0.396, 2.544, 14.928], [8.157, 2.555, 17.004], [3.029, 6.797, 16.146], [7.707, 0.8, 16.456], [7.229, 5.718, 15.596], [8.498, 4.727, 14.651], [7.288, 8.746, 14.25], [8.236, 5.393, 17.053], [4.417, 5.684, 15.388], [4.515, 1.791, 17.987], [6.091, 1.382, 16.088], [5.014, 10.475, 15.953], [8.735, 8.95, 13.27]]}, "run_times": ["melt and quench of 2 cells with the learned potential PET-MAD, 64 runs (166 atoms): 2,394 to 5,449 s each on 4 vCPUs (AMD EPYC, Intel Xeon).", "r²SCAN relaxation, 128 runs (166 atoms): 111 to 646 s each on 16 vCPUs (AMD EPYC, Intel Xeon).", "HSE06 single point, 4 runs (166 atoms): 408 to 1,117 s each on 16 vCPUs (AMD EPYC, Intel Xeon)."]}